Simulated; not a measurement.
{"formula": "CdGeAs2", "space_group": "I-42d", "property": "relaxed structure and ground state", "method": {"name": "PBEsol", "program": "VASP 6.6.1", "in_general": "The crystal is relaxed with density functional theory in VASP, a plane-wave PAW code, using PBEsol, a GGA functional, with spin. DFT starts from a learned potential's guess (PET-MAD or PET-OMat) where that lies near the starting structure, and from the starting structure too where the guess goes far. A few collinear magnetic orders are tried wherever a moment survives, and the relaxation keeps the starting symmetry unless such an order lowers it. All this is at 0 K, for perfectly ordered crystals, without zero-point energy, spin–orbit coupling, a Hubbard U or long-range dispersion forces. VASP gives the energies, forces and stresses, and our own optimiser moves the atoms and the cell, with the stress corrected for the finite cutoff."}, "values": {"volume_Å3_per_atom": 24.98, "density_g_per_cm3": 5.56, "formation_energy_eV_per_atom": -0.057, "band_gap_eV": 0.0, "magnetic_order": "none"}, "structure": {"cell": {"a": 5.95, "c": 11.293}, "sites": [["Cd", "4a", 0, 0, 0], ["Ge", "4b", 0, 0, 0.5], ["As", "8d", 0.2752, 0.25, 0.125]], "relaxed_in": "PBEsol", "starting_structure": "a calculated one from the Materials Project", "before_relaxation": {"space_group": "I-42d", "cell": {"a": 5.978, "c": 11.329}, "sites": [["Cd", "4a", 0, 0, 0], ["Ge", "4b", 0, 0, 0.5], ["As", "8d", 0.2788, 0.25, 0.125]]}}, "notes_on_the_results": {"notes": ["Relaxed CdGeAs₂: space group I-42d, 8 atoms in the primitive cell, 24.98 Å³ per atom, 5.56 g/cm³", "Neighbours: Cd has 4 As at 2.62 Å [CdAs₄ tetrahedron, angles 107 to 115°]. Ge has 4 As at 2.45 Å [GeAs₄ tetrahedron]. As has 2 Ge at 2.45 Å and 2 Cd at 2.62 Å.", "Formation energy: −0.057 eV per atom, from hcp Cd (space group P6_3/mmc), Ge (space group Fd-3m) and grey As (space group R-3m).", "Magnetism: no moments survive from a start with parallel spins.", "Band gap (PBEsol): none, or under 0.05 eV, as the valence and conduction bands touch or nearly do. They are at most 0.02 eV apart, and the search goes no further. The density of states at the Fermi level, averaged over about 0.1 eV, is under 0.02 per eV per atom."]}, "run_times": {"this_calculation": ["VASP, PBEsol single point, 3 runs (8 atoms): from 31 s (3×3×3 k-mesh, spin-polarised, light settings) to 52 s (128 k-points) on 16 vCPUs, summing to 2.0 min.", "The learned potential PET-OMat, finite-difference Hessian to precondition DFT's relaxation (8 atoms): 11 s on 4 vCPUs (AMD EPYC).", "VASP, PBEsol relaxation (8 atoms, 75 k-points, 3 steps): 51 s on 16 vCPUs (Intel Xeon).", "VASP, PBEsol single point with band energies (8 atoms, 5×5×5 k-mesh, bands at 295 k-points): 2.9 min on 16 vCPUs (Intel Xeon).", "Together these used 91 vCPU-minutes."]}}